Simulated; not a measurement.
{"formula": "Cs2In2Br5", "space_group": "Ima2", "property": "electric field gradients and quadrupole couplings", "method": {"name": "r²SCAN+rVV10", "program": "dft", "known_error": "In our tests on 74 crystals, 83 quadrupole couplings of various elements lay typically 10% from the measured ones, and within 25% four times in five, though small ones can be far off."}, "notes": ["The gradients are for atoms at rest. Vzz is the tensor's principal value of largest size. A coupling is the size of eQVzz/h, for the isotope's tabulated quadrupole moment Q (Stone, IAEA, INDC(NDS)-0833, 2021). A site's number counts its element's sites in the structure's order.", "Spin–orbit coupling is left out, which can move the gradients at and beside In. In our tests it moved some heavy elements' by next to nothing, and Bi's in Bi₂Se₃ by over half.", "At Cs, In1 and In2, a coarser mesh of k-points may change the gradient by up to a quarter, or by 0.04 × 10²¹ V/m² where it is small."], "caution": "The crystal's structure or ground state is in some doubt; see the notes after the results.", "values": {"sites": {"Cs": {"Vzz_1e21_V_per_m2": -2.61, "asymmetry": 0.8, "isotope": "133Cs", "quadrupole_coupling_size_MHz": 0.216, "highest_NQR_line_MHz": 0.043}, "In1": {"Vzz_1e21_V_per_m2": 2.41, "asymmetry": 0.0, "isotope": "115In", "quadrupole_coupling_size_MHz": 44.9, "highest_NQR_line_MHz": 7.48}, "In2": {"Vzz_1e21_V_per_m2": 3.45, "asymmetry": 0.73, "isotope": "115In", "quadrupole_coupling_size_MHz": 64.4, "highest_NQR_line_MHz": 10.3}, "Br1": {"Vzz_1e21_V_per_m2": 16.1, "asymmetry": 0.31, "Vzz_axis": "at 21° to its shortest bond (to In)", "isotope": "79Br", "quadrupole_coupling_size_MHz": 120, "highest_NQR_line_MHz": 61.0}, "Br2": {"Vzz_1e21_V_per_m2": 30.3, "asymmetry": 0.01, "Vzz_axis": "towards a neighbouring In", "isotope": "79Br", "quadrupole_coupling_size_MHz": 226, "highest_NQR_line_MHz": 113}, "Br3": {"Vzz_1e21_V_per_m2": 16.1, "asymmetry": 0.04, "Vzz_axis": "along a (towards a neighbouring In)", "isotope": "79Br", "quadrupole_coupling_size_MHz": 120, "highest_NQR_line_MHz": 60.1}}}, "structure": {"cell": {"a": 23.971, "b": 7.805, "c": 7.806}, "sites": [["Cs", "8c", 0.1122, -0.0088, 0], ["In", "4a", 0, 0, 0.5019], ["In", "4b", 0.25, 0.4975, -0.0108], ["Br", "4b", 0.25, 0.6547, 0.3341], ["Br", "8c", -0.0005, 0.75, 0.252], ["Br", "8c", 0.1208, 0.0018, 0.5007]], "relaxed_in": "r²SCAN+rVV10", "starting_structure": "a calculated one from the Alexandria database"}, "ground_state": {"method": "r²SCAN+rVV10", "program": "dft", "energy_above_hull_meV_per_atom": 66, "magnetic_order": "none"}, "notes_on_the_results": {"notes": ["By Löwdin's projections, Br1's p orbital along the axis of Vzz holds 1.68 electrons, and the two across it 1.86 each on average; Br2's p orbital along the axis of Vzz holds 1.58 electrons, and the two across it 1.87 each on average; Br3's p orbital along the axis of Vzz holds 1.68 electrons, and the two across it 1.86 each on average. These counts move charge from anions to cations, so they compare only between sites with like neighbours, and to about 0.03 electron. In our tests such counts followed large changes of a gradient, but not always those of about 10%.", "The remaining notes are on the crystal's structure and ground state.", "The crystal's relaxation moved far from the starting structure."]}, "run_times": {"this_property": ["r²SCAN+rVV10 single point with electric field gradients, 2 runs (18 atoms): 46 s (147 k-points) and 79 s (256 k-points) on 16 vCPUs (Intel Xeon).", "r²SCAN+rVV10 single point (18 atoms, 147 k-points): 72 s on 16 vCPUs (Intel Xeon).", "Together these used 53 vCPU-minutes."]}}